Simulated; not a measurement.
{"formula": "ZnCr2F12", "space_group": "P-1", "property": "relaxed structure and formation energy", "method": {"name": "r²SCAN+U+rVV10 (U = 1 eV on Cr)", "program": "dft", "known_error": "On oxides and halides with a U in our tests, it missed measured formation enthalpies by 0.03 eV per atom and volumes by 2% on average; but in 131 F-rich crystals, r²SCAN+rVV10, mostly without a U, made every volume smaller than the measured one, by 6% on average. Its competing phases and elements may have used any of our builds. Put on one zero, their energies agreed within 0.13 meV per atom in nine of ten, but about one magnetic run in fifty ended in another state."}, "notes": ["The hull is built from a list of measured and predicted phases of these elements, in the same method. Most of those were relaxed by a learned potential and then loosely by DFT, which in a few left the potential's cell as it was.", "The energies of the metals with a U, and of O₂, F₂ and Cl₂, each have a shift that is fitted to measured formation enthalpies.", "In our tests on fluorides of Cr and Co, the method favoured the metal's higher valence by about 0.2 eV per metal atom, which bears on the energy above the hull.", "A label such as F1 counts that element's sites, in the structure's order.", "The formation energy is relative to hcp Zn, Cr's fitted energy and F₂'s fitted energy.", "Our list of phases has no other structure of this formula, so none was compared.", "In our tests on five chlorides and bromides, the gap in r²SCAN with a U was up to 1.5 eV too narrow. We have tested no fluoride, whose gap may be several eV too narrow.", "r²SCAN+U+rVV10 can choose the wrong magnetic order, or give one to a crystal that really has none."], "caution": "Some of these results are doubtful; see the notes after them.", "values": {"formation_energy_eV_per_atom": -2.352, "energy_above_hull_meV_per_atom": 0, "band_gap_eV": 0.82, "gap_is_direct": false, "least_direct_gap_eV": 0.85, "density_g_per_cm3": 3.75, "volume_Å3_per_atom": 11.74, "magnetic_order": "ferromagnetic", "kind_of_order_is_decided_in_this_method": false, "net_moment_μB_per_formula_unit": 2.0, "dimensions_of_bonding": 2, "is_polar": false, "nearest_neighbours_Å": {"Cr–F": 1.7, "Zn–F": 1.99}, "neighbours": {"Zn": "6 F (2 at 1.99, 2 at 2.01 and 2 at 2.03 Å) [ZnF₆ octahedron]", "Cr": "6 F at 1.70 to 1.86 Å [CrF₆ octahedron, angles 84 to 99°]", "F1, F3 and F5": "1 Cr at 1.83 to 1.86 Å and 1 Zn at 1.99 to 2.03 Å (Cr–F–Zn 137 to 142°)", "F2, F4 and F6": "1 Cr at 1.70 to 1.72 Å"}, "shortest_distances_of_other_pairs_Å": {"Zn–Cr": 3.58}, "lowest_mixture_of_other_formulas": [{"formula": "CrF5", "space_group": "Pbcm", "share_of_atoms": 0.8, "formation_energy_eV_per_atom": -2.287, "structure_is_from": "the Materials Project"}, {"formula": "ZnF2", "space_group": "P4_2/mnm", "share_of_atoms": 0.2, "formation_energy_eV_per_atom": -2.6, "structure_is_from": "the Materials Project"}], "energy_above_that_mixture_meV_per_atom": -3}, "structure": {"cell": {"a": 4.799, "b": 5.157, "c": 8.349, "alpha": 105.43, "beta": 90.03, "gamma": 116.75}, "sites": [["Zn", "1a", 0, 0, 0], ["Cr", "2i", 0.2628, 0.4891, 0.7353], ["F", "2i", -0.0009, 0.2662, 0.8629], ["F", "2i", 0.0079, 0.7306, 0.4424], ["F", "2i", 0.0645, 0.7238, 0.7968], ["F", "2i", 0.4311, 0.2562, 0.7114], ["F", "2i", 0.4618, 0.2611, 0.0669], ["F", "2i", 0.5042, 0.7361, 0.6349]], "relaxed_in": "r²SCAN+U+rVV10 (U = 1 eV on Cr)", "before_relaxation": {"source": "a calculated one from the Materials Project", "space_group": "P-1", "cell": {"a": 4.881, "b": 5.228, "c": 8.48, "alpha": 105.94, "beta": 90.05, "gamma": 117.44}, "sites": [["Zn", "1a", 0, 0, 0], ["Cr", "2i", 0.2538, 0.4907, 0.7386], ["F", "2i", 0.0076, 0.2671, 0.8665], ["F", "2i", 0.0349, 0.7318, 0.4292], ["F", "2i", 0.0675, 0.7324, 0.7998], ["F", "2i", 0.4284, 0.2643, 0.7039], ["F", "2i", 0.4642, 0.262, 0.0687], ["F", "2i", 0.4995, 0.7319, 0.6382]]}}, "notes_on_the_results": {"notes": ["DFT reaches this structure both by itself and after a learned potential has taken the relaxation's first steps. No distortion of lower symmetry was looked for, except any that an order of spins or orbitals brings, so the crystal may be unstable against one.", "Through its 6 F, Zn shares corners with 6 Cr. Through its 6 F, Cr shares corners with 3 Zn.", "The strongest bonds, judged by their lengths, form layers, and the shortest contact between those is F–F at 2.72 Å.", "The magnetic order is undecided, since the lowest states are too close to rank with confidence.", "Occupations of the d shells' natural orbitals, out of 1 for each spin, with U = 1 eV on Cr: Cr, majority 0.96, 0.40 × 2, 0.36, 0.33 and minority 0.35 × 2, 0.28, 0.27, 0.21.", "The electrons with a U may settle in several states, and this is the lowest that a search found in this cell.", "The band gap is indirect, from a point near k = (0.38, 0.28, −0.4) to Γ. Both edges of the gap belong to the majority spin. The least direct gap within one spin lies at Γ. Here k is in the reciprocal axes of the conventional cell."]}, "run_times": {"relaxation_and_ground_state": ["The learned potential PET-OMat, first guess at the structure, which DFT may not use (15 atoms): 12 s on 4 vCPUs (Intel Xeon).", "r²SCAN+U+rVV10 single point, 26 runs: from 6 s (15 atoms, 80 k-points, light settings) to 35 s (15 atoms, 256 k-points, spin-polarised) on 16 vCPUs (AMD EPYC), summing to 6.7 min.", "r²SCAN+U+rVV10 single point, 2 runs (15 atoms, 32 k-points, spin-polarised, light settings): 15 to 24 s each on 4 vCPUs (AMD EPYC).", "r²SCAN+U+rVV10 search for the lowest filling of the orbitals, 3 runs (15 atoms, 18 k-points, spin-polarised, light settings): 34 s to 9.0 min each on 4 vCPUs (AMD EPYC), summing to 17 min.", "r²SCAN+U+rVV10 relaxation, 7 runs (spin-polarised): from 20 s (15 atoms, 108 k-points, 2 steps) to 85 s (15 atoms, 108 k-points, 18 steps) on 16 vCPUs (AMD EPYC), summing to 5.3 min.", "r²SCAN+U+rVV10 single point with band energies, 2 runs (15 atoms, 224 k-points, spin-polarised): 18 s (bands at 37 k-points) and 27 s (bands at 381 k-points) on 16 vCPUs (AMD EPYC).", "Together these used 4.6 vCPU-hours."]}}